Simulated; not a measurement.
{"reaction": "MoPhF5 → MoF5 + Ph", "what": "Loss of Ph from pentafluoro(phenyl)molybdenum as a radical, in the gas", "ligands": {"Ph": "phenyl"}, "about": "Each species is calculated as one uncharged molecule in vacuum, in its lowest form found, whatever its form in a real solid, liquid or vapour. Molecules are chosen to fill series, and some have never been made.", "series": ["Loss of X from MoF5X as a radical, in the gas"], "method": {"program": "The DFT code, in Gaussian basis sets, with all electrons and scalar relativity (X2C).", "structures": "Shapes, conformers and spins were searched with the learned potential OrbMol-v2. The lowest few of each spin were then relaxed in PBE0-D3(BJ), which also gave the harmonic vibrations. That used x2c-TZVPPall on C and H, and the energies' basis on other atoms.", "energies": "Single points on those structures, each with a search for lower electronic states, in x2c-TZVPPall (quadruple zeta from K on) with added diffuse functions, and with no counterpoise correction. Open shells are unrestricted, and so is a singlet where that lowers it. Each species has the spin that is lowest in ωB97M-V, which is the main method. ωB97M(2) is a double hybrid. Its second-order term can fail badly for a partly filled d shell, above all in the first row.", "CCSD(T)": "On restricted Hartree–Fock orbitals, in x2c-TZVPPall, plus MP2's change on going to x2c-QZVPPall with added diffuse functions. Hf to Hg instead have cc-pwCVTZ-PP and cc-pwCVQZ-PP, with core potentials. The valence is correlated, with any shells just under it, and the rest is frozen. It isn't extrapolated to a complete basis.", "thermal_terms": "An ideal gas at 1 bar, of rigid rotors with PBE0-D3(BJ)'s unscaled harmonic vibrations. The entropy of modes under about 100 cm⁻¹ is damped by Grimme's formula. Only one conformer counts, so entropies and free energies of floppy molecules are rough. All the methods share these terms, and the spin–orbit shift.", "charges_and_bond_orders": "Intrinsic charges and spin populations come from the DFT code's own form of intrinsic atomic orbitals, and bond orders are Wiberg–Mayer indices in similar orbitals.", "spin_orbit_coupling": "Its shift is that of self-consistent two-component PBE0, in a triple-zeta basis with spin–orbit core potentials on heavy atoms. A light degenerate radical has its first-order lowering instead, and a free F, Cl or Br atom has its hydride's shift plus that lowering (an atom's from the DFT code's built-in PBE atom)."}, "check_against_measurements": "This reaction counts as unchecked, as the check had too few cases like it. On 30 measured transition metals' bond enthalpies (nearly all to F, Cl or methyl, and none of them to Zr or Hf), ωB97M-V is off by a mean of 18 kJ/mol (4.8%), and passes the marks that were set beforehand.", "check_of_the_search": "Of 139 random reactions that were searched again, with 2.5 times the effort and other random starts, 0 of 263 species and 2 of 32 saddles came out over 4 kJ/mol lower. The largest fall in a barrier was 41 kJ/mol (13%). The reaction enthalpies moved by a mean of 0.1 kJ/mol (0.04%). That leaves out 1 whose repeat hadn't ended.", "products_less_reactants": {"enthalpy_at_298_K_kJ_per_mol": {"ωB97M-V": 131.2, "PBE0-D3(BJ)": 138.0, "r²SCAN-D4": 161.2, "ωB97M(2)": 151.3, "CCSD(T)": 149.7}, "agreement": "The 5 values agree on its sign. They span 30 kJ/mol, or 23% of ωB97M-V's.", "its_parts_kJ_per_mol": {"ωB97M-V electronic energy": 141.6, "spin–orbit shift": -1.1, "PBE0-D3(BJ) zero-point energy": -11.1, "heating to 298 K": 1.7}, "PBE0-D3(BJ)_entropy_at_298_K_J_per_mol_K": 190, "ωB97M-V_Gibbs_energy_at_1_bar_kJ_per_mol": {"298 K": 74, "500 K": 35, "700 K": -3}, "D3(BJ)_dispersion's_part_of_PBE0's_value_kJ_per_mol": 17.1}, "the_broken_bond_in_PBE0-D3(BJ)": {"ligand": "Ph", "distances_Å": {"Mo–C": 2.106}, "bond_order": 0.87, "relaxed_force_constant_N_per_m": 179, "ligand's_intrinsic_charge_e": -0.05, "ligand's_Bader_charge_e": -0.07, "electronic_energy_to_part_the_unrelaxed_fragments_kJ_per_mol": 252, "their_relaxation_afterwards_kJ_per_mol": {"the rest": -95, "the ligand": -8}}, "ceilings_on_the_rate": {"method": "A rough ceiling, as no path was searched: the equilibrium constant, times the rate at which the two products would rejoin if every collision of hard spheres 5 Å across did so, and at most kT/h. A barrier to rejoining, a change of spin or the need to line up makes the real rate lower, perhaps by powers of ten. It's the forward rate alone, in the high-pressure limit, so a small molecule at a reactor's pressure can be far slower, and a surface far faster. The rates aren't checked against measurements, and an error of 10 kJ/mol changes one 8-fold at 300 °C. The methods share their entropies, whose error can be tenfold too, and isn't in the spread.", "200 °C": {"log10_of_the_rate_per_s": {"ωB97M-V": 5.3, "PBE0-D3(BJ)": 4.5, "r²SCAN-D4": 1.9, "ωB97M(2)": 3.0, "CCSD(T)": 3.2}, "spread_across_methods_in_powers_of_ten": 3.3, "in_ωB97M-V": {"set_by": "the products' parting", "ΔH_kJ_per_mol": 129, "log10_of_the_prefactor_of_exp(−ΔH/RT)_per_s": 19.5}}, "300 °C": {"log10_of_the_rate_per_s": {"ωB97M-V": 7.8, "PBE0-D3(BJ)": 7.1, "r²SCAN-D4": 5.0, "ωB97M(2)": 5.9, "CCSD(T)": 6.1}, "spread_across_methods_in_powers_of_ten": 2.7, "in_ωB97M-V": {"set_by": "the products' parting", "ΔH_kJ_per_mol": 128, "log10_of_the_prefactor_of_exp(−ΔH/RT)_per_s": 19.4}}, "400 °C": {"log10_of_the_rate_per_s": {"ωB97M-V": 9.5, "PBE0-D3(BJ)": 9.0, "r²SCAN-D4": 7.2, "ωB97M(2)": 7.9, "CCSD(T)": 8.1}, "spread_across_methods_in_powers_of_ten": 2.3, "in_ωB97M-V": {"set_by": "the products' parting", "ΔH_kJ_per_mol": 127, "log10_of_the_prefactor_of_exp(−ΔH/RT)_per_s": 19.3}}}, "species": [{"species": "MoPhF5", "name": "pentafluoro(phenyl)molybdenum", "formula": "C6H5F5Mo", "spin": "singlet", "starts_relaxed": {"by the learned potential": 24, "by DFT, until clearly higher": 2}, "in_PBE0-D3(BJ)": {"bonds_to_the_centre": [{"ligand": "Ph", "count": 1, "distances_Å": {"Mo–C": 2.106}, "bond_order": 0.87, "relaxed_force_constant_N_per_m": 179, "ligand's_intrinsic_charge_e": -0.05}, {"ligand": "F", "count": 4, "distances_Å": {"Mo–F": 1.834}, "bond_order": 0.79, "relaxed_force_constant_N_per_m": 415, "ligand's_intrinsic_charge_e": -0.42}, {"ligand": "F", "count": 1, "distances_Å": {"Mo–F": 1.844}, "bond_order": 0.78, "relaxed_force_constant_N_per_m": 376, "ligand's_intrinsic_charge_e": -0.43}], "angles_degrees": {"C–Mo–F": [78, 82, 87, 114, 144], "F–Mo–F": [80, 82, 83, 84, 94, 118, 121, 152, 156]}, "centre's_charge_e": {"intrinsic": 2.17, "Bader": 2.96}, "dipole_moment_D": 4.16, "highest_filled_level_eV": -8.12, "orbital_gap_eV": 3.44, "zero_point_energy_kJ_per_mol": 270.7, "entropy_at_298_K_J_per_mol_K": 460, "strongest_harmonic_infrared_bands_[cm⁻¹,km/mol]": [[341, 31], [624, 67], [694, 108], [705, 147], [722, 524]], "atoms_Å": "Mo 0.000 0.000 0.000; C 2.213 -2.057 0.216; C 2.981 -3.129 -0.216; C 2.485 -4.005 -1.167; C 1.216 -3.809 -1.699; C 0.449 -2.733 -1.292; C 0.953 -1.847 -0.342; H 2.602 -1.395 0.977; H 3.965 -3.284 0.209; H 3.081 -4.850 -1.488; H 0.821 -4.499 -2.435; H -0.537 -2.581 -1.711; F 1.141 1.435 -0.042; F -1.259 0.855 1.031; F 0.779 -0.323 1.636; F -1.498 -0.968 -0.466; F 0.087 0.272 -1.812"}}, {"species": "MoF5", "name": "molybdenum pentafluoride", "formula": "F5Mo", "spin": "doublet", "⟨S²⟩_in_ωB97M-V": 0.752, "starts_relaxed": {"by the learned potential": 16, "by DFT, until clearly higher": 6}, "in_PBE0-D3(BJ)": {"bonds_to_the_centre": [{"ligand": "F", "count": 2, "distances_Å": {"Mo–F": 1.809}, "bond_order": 0.88, "relaxed_force_constant_N_per_m": 308, "ligand's_intrinsic_charge_e": -0.41}, {"ligand": "F", "count": 2, "distances_Å": {"Mo–F": 1.863}, "bond_order": 0.75, "relaxed_force_constant_N_per_m": 431, "ligand's_intrinsic_charge_e": -0.48}, {"ligand": "F", "count": 1, "distances_Å": {"Mo–F": 1.789}, "bond_order": 0.9, "relaxed_force_constant_N_per_m": 513, "ligand's_intrinsic_charge_e": -0.38}], "angles_degrees": {"F–Mo–F": [89, 90, 91, 111, 124, 178]}, "centre's_charge_e": {"intrinsic": 2.16, "Bader": 2.9}, "centre's_intrinsic_spin_population": 0.84, "dipole_moment_D": 0.72, "highest_filled_level_eV": -8.03, "orbital_gap_eV": 3.21, "zero_point_energy_kJ_per_mol": 29.0, "entropy_at_298_K_J_per_mol_K": 363, "strongest_harmonic_infrared_bands_[cm⁻¹,km/mol]": [[218, 48], [236, 8], [660, 242], [703, 349], [776, 226]], "atoms_Å": "Mo 0.000 0.000 0.000; F -1.335 -0.711 -0.993; F 1.244 -0.888 -1.066; F 0.786 1.570 -0.342; F -1.269 0.837 1.077; F 0.437 -1.081 1.383"}}, {"species": "Ph", "name": "phenyl radical", "formula": "C6H5", "smiles": "[c]1ccccc1", "spin": "doublet", "⟨S²⟩_in_ωB97M-V": 0.759}], "run_times": ["search over shapes, conformers and spins, with the learned potential OrbMol-v2, 3 runs (6 to 17 atoms): 17 to 71 s each on 4 vCPUs (AMD EPYC, Intel Xeon).", "PBE0-D3(BJ) relaxations and vibrations, in the DFT code (17 atoms): 962 s on 8 vCPUs (AMD EPYC).", "single points in four functionals, with PBE0's charges and bond orders, in the DFT code (17 atoms): 159 s on 8 vCPUs (AMD EPYC).", "PBE0-D3(BJ) relaxations and vibrations, in the DFT code, 2 runs (6 to 11 atoms): 28 to 1,062 s each on 4 vCPUs (AMD EPYC).", "single points in four functionals, with PBE0's charges and bond orders, in the DFT code, 2 runs (6 to 11 atoms): 41 to 83 s each on 4 vCPUs (AMD EPYC).", "PBE0 single points without and with spin–orbit coupling, in the DFT code (17 atoms): 28 s on 8 vCPUs (AMD EPYC).", "CCSD(T) in a triple-zeta basis, and MP2 in a quadruple-zeta one, in the DFT code (17 atoms): 27 s on one H200.", "PBE0 single points without and with spin–orbit coupling, in the DFT code, 2 runs (6 to 11 atoms): 17 to 39 s each on 4 vCPUs (AMD EPYC).", "CCSD(T) in a triple-zeta basis, and MP2 in a quadruple-zeta one, in the DFT code (6 atoms): 428 s on 8 vCPUs (AMD EPYC).", "CCSD(T) in a triple-zeta basis, and MP2 in a quadruple-zeta one, in the DFT code (11 atoms): 76 s on 16 vCPUs (AMD EPYC).", "PBE0-D3(BJ) single points of the two unrelaxed fragments, in the DFT code (6 atoms): 15 s on 8 vCPUs (AMD EPYC)."]}